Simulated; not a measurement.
{"formula": "V2MoCr", "space_group": "Imm2", "property": "magnetic ordering temperature, exchange couplings and magnons", "method": {"name": "r²SCAN linear response, with a classical Monte Carlo", "program": "The DFT code and UppASD 6.0.2"}, "notes": ["The spins are turned slightly, with all the electrons free to relax, and the energy is mapped on E = −Σ J e·e over pairs of unit vectors, so a positive J favours parallel spins.", "The Curie–Weiss temperature is much rougher than an ordering temperature, and can have the wrong sign where couplings compete.", "A coupling's neighbours are the number of such pairs that an atom of its first site has, on average.", "An element's sites are numbered as they come in the structure.", "The remaining notes are on the crystal's structure and ground state.", "r²SCAN puts the magnetic metals Cr, Fe and Co too low in energy beside many of their compounds, so one that has been made can seem unstable, most of all where that element is among its competing phases.", "r²SCAN can give a metal moments that are too large, or that the real one lacks, and can choose the wrong order."], "caution": "Some of these results are doubtful; see the notes after them.", "structure": {"cell": {"a": 2.998, "b": 4.148, "c": 8.666}, "sites": [["V", "2a", 0, 0, 0], ["V", "2b", 0, 0.5, 0.2442], ["Mo", "2a", 0, 0, 0.4922], ["Cr", "2b", 0, 0.5, 0.7474]], "relaxed_in": "r²SCAN", "starting_structure": "a calculated one from the Alexandria database"}, "values": {"curie_temperature_K": 479, "mean_field_temperature_K": 800, "curie_weiss_temperature_K": -860, "model_keeps_the_order": true, "magnon_bandwidth_meV": 672, "mean_spins_with_what_they_induce_μB": {"V2": 0.64, "Cr": 1.12}, "chief_couplings": [{"pair": "V2–Cr", "distance_Å": 2.56, "neighbours": 4, "spins": "opposed", "J_meV": -54.2}, {"pair": "V2–Cr", "distance_Å": 4.3, "neighbours": 1, "spins": "opposed", "J_meV": 3.0}, {"pair": "V2–Cr", "distance_Å": 4.36, "neighbours": 1, "spins": "opposed", "J_meV": 6.9}, {"pair": "V2–Cr", "distance_Å": 4.95, "neighbours": 4, "spins": "opposed", "J_meV": -2.4}, {"pair": "V2–V2", "distance_Å": 3.0, "neighbours": 2, "spins": "parallel", "J_meV": -13.8}, {"pair": "V2–V2", "distance_Å": 4.15, "neighbours": 2, "spins": "parallel", "J_meV": -6.2}, {"pair": "V2–V2", "distance_Å": 5.03, "neighbours": 8, "spins": "parallel", "J_meV": 4.4}, {"pair": "Cr–Cr", "distance_Å": 3.0, "neighbours": 2, "spins": "parallel", "J_meV": 3.4}, {"pair": "Cr–Cr", "distance_Å": 4.15, "neighbours": 2, "spins": "parallel", "J_meV": -5.7}]}, "ground_state": {"method": "r²SCAN", "program": "dft", "energy_above_hull_meV_per_atom": 62, "magnetic_order": "ferrimagnetic"}, "notes_on_the_results": {"notes": ["In this calculation it is a metal. The moment on V1 (0.27 μB) counts as induced, and not as a spin. Induced moments are by Hirshfeld's partitioning. The spins of Cr are given the atoms' own moments, by Hirshfeld's partitioning, since the DFT code's figure for the moment that turns with each is much smaller, or of the other sign. The magnons depend on that choice, and are rough.", "All of one atom's couplings add up to: V2 +208, Cr +205 meV. In such a sum each counts as positive where it favours this order. The model fades them out between 12 and 24 Å, and each sum is of the faded ones, though the chief couplings are given whole. In the model, parallel spins lie 230 meV per spin above this order, with the structure held.", "In the model this order is stable against every small turn, so no spiral, canting or other order lies lower.", "Moments this small change their size as they turn, which the model leaves out, so the temperatures may be wrong by a factor of two or more. In a ferrimagnet the Curie–Weiss temperature describes only the susceptibility far above the transition, and says little about the transition itself.", "The magnons are from linear spin-wave theory without anisotropy, and the stiffness D of ħω = Dq² is 5610 meV Å², the geometric mean of three principal values that run from 2600 to 8500. That is an exchange stiffness A of 6.0 pJ/m. The stiffness is for the crystal's own net moment, which is 0.30 times the sum of the model's spins. With the two so far apart, neither stiffness is given as a value. The higher magnons would be broadened by the electrons' spin flips. The model holds these small moments at a fixed size, so its magnons may be far off.", "The response is on a k-mesh of 2,000 points, with a smearing of 0.1 eV.", "A metal's distant couplings converge slowly. In our test on 142 metals of up to 16 atoms, by the force theorem, a k-mesh 1.5 times as fine, with the couplings faded out by 36 Å, changed the mean-field temperature by a median 1%. It changed those stiffnesses and magnon speeds that we would give as values by a median 3%, and one in ten by over 14%, and it reversed the order's stability against small turns in 9 of the metals."]}, "run_times": {"this_property": ["r²SCAN single point (4 atoms, 320 k-points, spin-polarised, light settings): 12 s on 4 vCPUs (Intel Xeon).", "r²SCAN single point with exchange couplings (4 atoms, 2,000 k-points, spin-polarised): 11 min on 8 vCPUs (Intel Xeon).", "UppASD, classical Heisenberg Monte Carlo temperature scan with the model's ground state and spin waves (2 spins and 2,156 couplings per cell, supercells of some thousands of spins): 7.9 min on 4 vCPUs (AMD EPYC).", "Together these used 2.0 vCPU-hours."]}}